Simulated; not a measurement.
{"formula": "Ac3ONSe2", "space_group": "C2/m", "property": "electric field gradients and quadrupole couplings", "method": {"name": "r²SCAN+rVV10", "program": "dft", "known_error": "In our tests on 74 crystals, 83 quadrupole couplings of various elements lay typically 10% from the measured ones, and within 25% four times in five, though small ones can be far off."}, "notes": ["The gradients are for atoms at rest. Vzz is the tensor's principal value of largest size. A coupling is the size of eQVzz/h, for the isotope's tabulated quadrupole moment Q (Stone, IAEA, INDC(NDS)-0833, 2021). A site's number counts its element's sites in the structure's order.", "The values leave out spin–orbit coupling.", "The remaining notes are on the crystal's structure and ground state.", "The gap in r²SCAN+rVV10 is typically 20 to 30% too narrow, by our tests."], "caution": "Some of these results are doubtful; see the notes after them.", "structure": {"cell": {"a": 16.685, "b": 4.283, "c": 10.265, "beta": 92.09}, "sites": [["Ac", "4i", 0.0234, 0, 0.2804], ["Ac", "4i", 0.2113, 0, 0.6715], ["Ac", "4i", 0.386, 0, 0.0425], ["O", "4i", 0.4763, 0, 0.8481], ["N", "4i", 0.1106, 0, 0.8215], ["Se", "4i", 0.2012, 0, 0.1617], ["Se", "4i", 0.3859, 0, 0.4966]], "relaxed_in": "r²SCAN+rVV10", "starting_structure": "a guess, made by putting other elements into another crystal's structure, and relaxing or resizing it with learned potentials"}, "values": {"sites": {"Ac1": {"Vzz_1e21_V_per_m2": 36.4, "asymmetry": 0.03}, "Ac2": {"Vzz_1e21_V_per_m2": -9.12, "asymmetry": 0.41}, "Ac3": {"Vzz_1e21_V_per_m2": 11.3, "asymmetry": 0.21}, "O": {"Vzz_1e21_V_per_m2": -1.28, "asymmetry": 0.38, "isotope": "17O", "quadrupole_coupling_size_MHz": 0.793, "highest_NQR_line_MHz": 0.232}, "N": {"Vzz_1e21_V_per_m2": -1.01, "asymmetry": 0.14, "Vzz_axis": "at 23° to its shortest bond (to Ac)", "isotope": "14N", "quadrupole_coupling_size_MHz": 0.499, "highest_NQR_line_MHz": 0.393}, "Se1": {"Vzz_1e21_V_per_m2": -3.11, "asymmetry": 0.99}, "Se2": {"Vzz_1e21_V_per_m2": -1.72, "asymmetry": 0.92}}}, "ground_state": {"method": "r²SCAN+rVV10", "program": "dft", "energy_above_hull_meV_per_atom": 19, "magnetic_order": "none"}, "notes_on_the_results": {"notes": ["By Löwdin's projections, N's p orbital along the axis of Vzz holds 1.36 electrons, and the two across it 1.34 each on average. These counts move charge from anions to cations, so they compare only between sites with like neighbours, and to about 0.03 electron. In our tests an imbalance of under 0.2 electron followed the gradient poorly.", "We haven't compared a gradient at Ac1, Ac2 and Ac3 with measurement, so the known error doesn't cover it.", "Where the asymmetry is near 1, Vzz's sign and axis say little."]}, "run_times": {"this_property": ["r²SCAN+rVV10 single point with electric field gradients (14 atoms, 108 k-points): 32 s on 16 vCPUs (Intel Xeon).", "r²SCAN+rVV10 single point (14 atoms, 108 k-points): 36 s on 16 vCPUs (Intel Xeon).", "Together these used 18 vCPU-minutes."]}}